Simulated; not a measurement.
{"formula": "Mn2Sc2O7", "space_group": "Fd-3m", "property": "surface energy and band edges", "of": {"face": "(1 1 1)", "terminations": ["3 O, with Mn3Sc at 0.47 Å beneath it as cut", "3 O, with O at 0.22 Å beneath it as cut"]}, "method": {"name": "r²SCAN+U (U = 1.7 eV on Mn) on a slab", "program": "dft"}, "notes": ["The cut breaks 10.0 Sc–O (2.08 to 2.32 Å) and 7.5 Mn–O (1.88 Å) bonds per nm², for the two new faces together.", "The slab's two sides differ, so its energy and stress are their means, and any pair of numbers is in the order of the terminations.", "With a U, the d or f electrons at a face may have several states, and no other was sought.", "The slab is bare and stoichiometric. A learned potential (PET-OMat) chose its cut.", "The remaining notes are on the crystal's structure and ground state.", "In our tests on oxides, the gap in r²SCAN with a U missed measured ones by 0.5 eV on average, and was about as often too wide as too narrow.", "r²SCAN+U can choose the wrong magnetic order, or give one to a crystal that really has none."], "caution": "Some of these results are doubtful; see the notes after them.", "values": {"mean_surface_energy_J_per_m2": null, "ionisation_energy_eV": null, "electron_affinity_eV": null}, "structure": {"origin_choice": 2, "cell": {"a": 9.59}, "sites": [["Mn", "16c", 0, 0, 0], ["Sc", "16d", 0.5, 0.5, 0.5], ["O", "8b", 0.375, 0.375, 0.375], ["O", "48f", 0.3351, 0.125, 0.125]], "relaxed_in": "r²SCAN+U (U = 1.7 eV on Mn)", "starting_structure": "a calculated one from the Materials Project", "slab": {"atoms": 66, "thickness_A": 16.6, "surface_cell": {"a": 6.78, "b": 6.78, "gamma": 120.0}}}, "ground_state": {"method": "r²SCAN+U", "program": "dft", "energy_above_hull_meV_per_atom": 0, "magnetic_order": "ferromagnetic"}, "notes_on_the_results": {"notes": ["As cut, the slab has an electric field inside, from a polar cut or from charge that passes between its sides, and it wasn't relaxed. Another termination of this face needn't have one. Such a field tilts a slab's levels, and makes its energy depend on its thickness. So its figures are unreliable, and none is given as a value."], "on_the_method": {"known_error": "None applies, since it gives no value."}}, "run_times": {"this_property": ["The learned potential PET-OMat, first guess at the structure, which DFT may not use (22 atoms): 8 s on 4 vCPUs (AMD EPYC).", "The learned potential PET-OMat, screening and relaxations of candidate slabs, 5 runs: from 9 s (at most 96 atoms) to 6.1 min (at most 96 atoms, 4 faces) on 16 vCPUs, summing to 14 min.", "r²SCAN+U single point, 21 runs (spin-polarised): from 19 s (44 atoms, 30 k-points) to 9.3 min (176 atoms, 9 k-points, cell with vacuum) on 16 vCPUs (AMD EPYC), summing to 66 min.", "r²SCAN+U single point, 2 runs (22 atoms, spin-polarised): 19 s (45 k-points) and 33 s (72 k-points) on 4 vCPUs (AMD EPYC).", "r²SCAN+U single point, 3 runs (176 atoms, 32 k-points, spin-polarised, cell with vacuum): 15 to 17 min each on 32 vCPUs (AMD EPYC), summing to 47 min.", "r²SCAN+U relaxation in a fixed cell, 6 runs (spin-polarised, cell with vacuum): from 1.9 min (88 atoms, 6 k-points, 6 steps) to 14 min (110 atoms, 18 k-points, 7 steps) on 16 vCPUs (AMD EPYC), summing to 36 min.", "r²SCAN+U relaxation in a fixed cell (176 atoms, 18 k-points, spin-polarised, cell with vacuum, 8 steps): 20 min on 32 vCPUs (Intel Xeon).", "r²SCAN+U single point with band energies, 2 runs (132 atoms, spin-polarised, cell with vacuum): 5.2 min (9 k-points, bands at 14 k-points) and 9.2 min (15 k-points, bands at 17 k-points) on 16 vCPUs (AMD EPYC).", "r²SCAN+U single point with band energies (22 atoms, 3×3×3 k-mesh, bands at 1 k-point, spin-polarised): 9 s on 4 vCPUs (AMD EPYC).", "HSE06 single point with band energies (22 atoms, 3×3×3 k-mesh, bands at 1 k-point, spin-polarised): 23 s on 16 vCPUs (AMD EPYC).", "HSE06 single point, 2 runs (88 atoms, spin-polarised, cell with vacuum): 5.1 min (4 k-points) and 12 min (6 k-points) on 16 vCPUs (AMD EPYC).", "HSE06 single point (110 atoms, 9 k-points, spin-polarised, cell with vacuum): 18 min on 32 vCPUs (Intel Xeon).", "Together these used 85 vCPU-hours.", "These runs were for 6 cuts of its faces together."]}}